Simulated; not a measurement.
{"material": "amorphous Fe₅₆B₃₁Sc₁₃", "nominal_atomic_percent": {"B": 31.0, "Fe": 56.0, "Sc": 13.0}, "how_its_cells_were_made": "The learned potential PET-OMat-S 1.0 cooled 4 melts of about 100 atoms (starting temperature 2500 to 3000 K) at 68 to 82 K/ps, with its pressure corrected to DFT's, to 45% of their starting temperature, and then to 300 K in a few ps. VASP, in r²SCAN at one k-point, with collinear spin from a ferromagnetic start, then relaxed each glass's atoms and volume at 0 K. So fast a quench leaves more disorder than a real glass has, and the composition may really crystallise or unmix.", "cell": "Number 2 of 4. One cell's values scatter about the glass's.", "atoms_in_the_cell": {"B": 31, "Fe": 56, "Sc": 13}, "structure": {"method": "A learned potential's quench, relaxed in r²SCAN by VASP.", "cubic_cell_side_angstrom": 10.324, "positions_angstrom": {"B": [[2.0, 5.28, 0.99], [7.37, 1.53, 6.99], [1.68, 6.2, 5.51], [9.98, 2.0, 4.21], [5.62, 6.68, 5.57], [7.71, 9.61, 4.0], [9.55, 1.59, 2.63], [6.97, 4.1, 4.09], [6.62, 9.33, 2.72], [7.16, 7.55, 6.39], [3.77, 10.18, 3.33], [2.91, 1.13, 9.52], [3.66, 4.22, 8.81], [1.64, 1.27, 0.33], [1.86, 2.21, 6.94], [3.46, 8.16, 9.18], [9.27, 5.08, 6.21], [0.45, 8.39, 9.09], [2.29, 4.92, 9.58], [9.74, 9.74, 6.04], [6.21, 2.32, 8.03], [10.04, 3.09, 9.1], [6.91, 5.94, 9.24], [9.31, 5.72, 4.54], [8.89, 5.41, 1.07], [4.93, 9.29, 2.41], [8.18, 0.81, 10.32], [0.36, 8.33, 0.56], [2.44, 7.22, 4.38], [4.57, 5.15, 2.1], [0.52, 4.93, 5.31]], "Fe": [[8.35, 6.15, 7.61], [5.34, 7.35, 9.67], [10.09, 2.23, 0.57], [4.02, 5.69, 0.26], [3.62, 6.47, 5.94], [1.14, 2.93, 5.18], [5.56, 5.62, 3.79], [7.59, 9.74, 6.14], [5.91, 6.12, 7.52], [0.41, 6.46, 1.57], [8.98, 7.84, 5.11], [8.07, 0.38, 1.94], [7.45, 5.69, 5.41], [2.88, 0.42, 7.51], [1.14, 0.58, 5.64], [5.56, 1.01, 2.39], [2.05, 8.53, 7.71], [3.57, 6.22, 8.24], [8.45, 4.57, 9.49], [2.55, 4.26, 6.79], [1.79, 2.91, 8.9], [9.62, 10.25, 4.06], [3.61, 0.32, 1.17], [1.9, 7.06, 10.08], [3.04, 9.45, 5.24], [6.29, 5.1, 0.98], [8.87, 3.7, 4.8], [8.16, 2.3, 8.92], [9.38, 8.41, 7.57], [6.71, 7.87, 4.34], [7.99, 5.64, 2.95], [10.25, 3.49, 7.16], [2.95, 6.5, 2.29], [0.55, 6.68, 3.88], [3.81, 8.28, 0.96], [5.89, 1.53, 10.2], [0.37, 4.6, 10.3], [7.79, 3.67, 7.0], [9.54, 6.83, 9.77], [7.13, 0.12, 8.56], [5.42, 0.82, 6.81], [4.1, 2.34, 8.19], [4.3, 7.88, 3.96], [4.48, 10.01, 9.27], [5.37, 3.4, 3.0], [6.39, 9.42, 0.6], [0.97, 8.37, 5.62], [0.03, 0.03, 1.15], [7.24, 8.1, 8.48], [5.53, 10.0, 4.54], [8.83, 9.15, 10.0], [9.24, 1.48, 6.19], [5.81, 4.09, 9.08], [5.79, 7.3, 2.03], [1.97, 9.55, 10.05], [7.53, 7.03, 0.48]], "Sc": [[4.93, 8.6, 6.98], [0.2, 0.62, 8.42], [7.69, 2.99, 1.53], [0.1, 4.09, 2.73], [1.68, 8.82, 2.72], [3.51, 3.13, 0.79], [1.7, 1.44, 2.91], [0.75, 6.08, 7.71], [8.84, 8.2, 2.35], [3.76, 1.77, 5.03], [2.87, 4.65, 3.98], [7.25, 1.69, 4.43], [5.25, 4.06, 6.19]]}}, "density": {"method": "The volume that VASP's r²SCAN gave after the learned potential's quench.", "known_error": "Against 31 measured amorphous metals it was 3% high on average, and its root-mean-square error in a change was 9%.", "g_per_cm3": 6.11}}